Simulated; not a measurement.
{"formula": "PbPt2O4", "space_group": "P-1", "property": "surface energy and work function", "of": {"face": "(0 0 1)", "terminations": ["Pt, with Pb at 0.81 Å beneath it as cut", "Pb, with O at 0.10 Å beneath it as cut"]}, "method": {"name": "r²SCAN on a slab", "program": "dft", "known_error": "In our r²SCAN tests, work functions were 0.2 eV too low on average and up to 0.7 (37 faces of 16 crystals), and five elements' mean surface energies within 21% of measurement; compounds' are untested."}, "notes": ["The surface stress is rough: in our test on one face of a metal, it went from 0.8 to 1.9 N/m with the mesh and the thickness.", "The slab's two sides differ, so its energy and stress are their means, and any pair of numbers is in the order of the terminations.", "The slab is bare and stoichiometric. A learned potential (PET-OMat) chose its cut and starting positions, from which r²SCAN relaxed it, with its middle held. A reconstruction may have been missed, and no other thickness was tried.", "The values leave out spin–orbit coupling."], "caution": "The crystal's structure or ground state is in some doubt; see the notes after the results.", "structure": {"cell": {"a": 5.598, "b": 6.144, "c": 6.684, "alpha": 115.55, "beta": 96.9, "gamma": 109.07}, "sites": [["Pb", "2i", 0.3582, 0.7487, 0.6409], ["Pt", "1a", 0, 0, 0], ["Pt", "1b", 0, 0, 0.5], ["Pt", "1c", 0, 0.5, 0], ["Pt", "1e", 0.5, 0.5, 0], ["O", "2i", 0.0187, 0.36, 0.2233], ["O", "2i", 0.1324, 0.8945, 0.2238], ["O", "2i", 0.3344, 0.3349, 0.6578], ["O", "2i", 0.3731, 0.1563, 0.9962]], "relaxed_in": "r²SCAN", "starting_structure": "a calculated one from the Materials Project", "slab": {"atoms": 28, "thickness_A": 11.5, "surface_cell": {"a": 5.6, "b": 6.14, "gamma": 109.1}}}, "values": {"mean_surface_energy_J_per_m2": 1.36, "work_function_eV": [4.13, 5.41], "mean_tensile_surface_stress_averaged_over_directions_N_per_m": 0.3, "outer_atoms_move_out_from_slab_middle_A": [{"Pt": -0.18}, {"Pb": -0.09}]}, "ground_state": {"method": "r²SCAN", "program": "dft", "energy_above_hull_meV_per_atom": 0, "magnetic_order": "none"}, "notes_on_the_results": {"notes": ["The cut breaks 6.2 Pb–O (2.67 Å) and 6.2 Pt–O (2.00 Å) bonds per nm², besides 6.2 Pb–O (2.78 Å) contacts, for the two new faces together.", "Another cut of this face gives 1.27 J/m².", "The remaining notes are on the crystal's structure and ground state.", "Learned potentials relaxed some other structures of this formula and put them higher, and DFT didn't calculate them, so one may still be lower."]}, "run_times": {"this_property": ["The learned potential PET-OMat, first guess at the structure, which DFT may not use (14 atoms): 11 s on 4 vCPUs (AMD EPYC).", "The learned potential PET-OMat, screening and relaxations of candidate slabs, 3 runs (at most 112 atoms): from 2.2 min (1 face) to 13 min (12 faces) on 16 vCPUs (AMD EPYC), summing to 18 min.", "r²SCAN relaxation in a fixed cell, 4 runs (cell with vacuum): from 74 s (28 atoms, 42 k-points, 6 steps) to 3.6 min (84 atoms, 18 k-points, 10 steps) on 16 vCPUs, summing to 9.3 min.", "r²SCAN relaxation in a fixed cell (42 atoms, 36 k-points, cell with vacuum, 7 steps): 6 s on one H100 GPU.", "r²SCAN single point, 10 runs: from 32 s (28 atoms, 540 k-points) to 4.7 min (84 atoms, 36 k-points, cell with vacuum) on 16 vCPUs, summing to 17 min.", "Together these used 12 vCPU-hours and 6 s of an H100.", "These runs were for 5 cuts of its faces together."]}}